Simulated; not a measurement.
{"formula": "Mn6ZnP4", "space_group": "P-6m2", "property": "magnetocrystalline anisotropy and orbital moments", "method": {"name": "r²SCAN with spin–orbit coupling, in the projected form, by second variation, summed by tetrahedra, without the spins' canting", "program": "dft", "known_error": "On 20 ferromagnetic metals in our tests, given their measured structures and orders, it had the measured easy direction for 16 and the anisotropy constant within a factor of two for 10, but another order can reverse its sign. r²SCAN has no unique form for spins that can tilt. On 60 random magnets with small cells, in the DFT code but with smearing, older PAW data and coarser k-meshes, the spin–orbit part in its multicollinear form, which we trust less, differed from the projected form's by a median of 21%, and had the other sign for 6."}, "notes": ["The anisotropy is for 0 K, and includes the dipolar energy. We haven't tested the orbital moments against measurements.", "The remaining notes are on the crystal's structure and ground state.", "r²SCAN can give a metal moments that are too large, or that the real one lacks, and can choose the wrong order.", "r²SCAN's large moments on Mn made several metals' volumes over 5% too large in our tests."], "caution": "The crystal's structure or ground state is in some doubt; see the notes after the results.", "structure": {"cell": {"a": 7.073, "c": 3.405}, "sites": [["Mn", "3j", 0.5395, 0.4605, 0], ["Mn", "3k", 0.1971, 0.8029, 0.5], ["Zn", "1a", 0, 0, 0], ["P", "1c", "1/3", "2/3", 0], ["P", "3k", 0.8223, 0.1777, 0.5]], "relaxed_in": "r²SCAN", "starting_structure": "a calculated one from the Alexandria database"}, "values": {"anisotropy_constant_MJ_per_m3": 0.24, "anisotropy_energy_meV_per_magnetic_atom": 0.036, "easy_axis": "c", "hard_axis": "[1 −0.40 0]", "direction_is_clear_of_the_k_point_error": true, "orbital_moments_μB": {"spins along c": {"Mn1": 0.014, "Mn2": 0.013}, "spins along [340]": {"Mn1": 0.012, "Mn2": 0.017}}}, "ground_state": {"method": "r²SCAN", "program": "dft", "energy_above_hull_meV_per_atom": 63, "magnetic_order": "antiferromagnetic", "kind_of_order_is_decided_in_this_method": false}, "notes_on_the_results": {"notes": ["In the calculated order, spins are parallel out to 2.70 Å, and opposed in 2/3 of the Mn1–Mn2 pairs at 2.80 Å and in 2/3 of the Mn2–Mn2 pairs at 2.89 Å. An element's sites are numbered as they come in the structure. The real crystal's pattern can be another.", "Spin–orbit coupling is added to the collinear state by second variation. In r²SCAN the spin moments within atomic spheres are Mn1 ±3.19 and ±3.11; Mn2 ±2.92, ±2.85 and ±2.80; Zn ±0.03; P2 ±0.08 and ±0.03 μB.", "The easiest direction is c. Spins along [340] cost 0.0362 meV per magnetic atom more, and along [1 −0.40 0], the hardest, 0.0572. The barrier between the first two is K = 0.236 MJ/m³, to within about 0.007 from the k-points and how they are summed. The order has less symmetry than the crystal, and this is for the domain whose spins are reversed by the shortest step along [110] and kept by that along b.", "In meV per magnetic atom, the energy along [340] less that along c is made of +0.0071 from spin–orbit coupling in second variation with smearing, −0.0023 from removing the smearing and +0.0314 from the dipolar fields between the atoms (without a sample's shape). Half the change in each element's spin–orbit energy is Mn +0.0017, Zn +0.0007, P +0.0042. That splits what two elements cause together equally between them, and would add up to the first part if second order were exact.", "Orbital moments are means over a site's atoms, projected on orthogonalised (Löwdin) atomic orbitals, in second variation, and positive where parallel to the atom's spin.", "The dipolar part is summed over the spin density of the run without spin–orbit coupling. It leaves out each atom's field on itself, taking an atom to be all the points that lie nearest to it. With touching spheres as the atoms, it would be +0.0329 meV per magnetic atom, in place of +0.0314.", "In its projected form, r²SCAN sees the spin density only along the direction that is being tested, so a tilt of the spins away from that direction has no exchange field. Symmetry lets the spins cant when they lie along some of these directions. The projected form leaves out the energy of that canting, which can exceed the whole anisotropy, and reverse its sign.", "The finest k-mesh has 1,320 points. The directions' energies are summed on it by tetrahedra, which have no smearing but converge more slowly with the k-mesh. The density, the spin and orbital moments and the elements' shares have a Gaussian smearing of 0.1 eV. The PAW data and the cutoff, of 528 eV, are the defaults of the DFT code.", "The remaining notes are on the crystal's structure and ground state.", "A non-collinear magnetic order, of which none was calculated, is likely to be lower.", "In its magnetic order, a distortion strains the crystal by up to 0.3% and shifts atoms by up to 0.05 Å, which is averaged out in the structure that is given."]}, "run_times": {"this_property": ["r²SCAN single point (22 atoms, 165 k-points, spin-polarised): 63 s on 8 vCPUs (Intel Xeon).", "NumPy and SciPy, dipolar sum over the spin density: 10 s on 8 vCPUs (Intel Xeon).", "r²SCAN single point with force-theorem magnetic anisotropy, continued from the converged state (22 atoms, 165 k-points, 1,320-point k-mesh for the non-self-consistent bands, spin-polarised): 21 min on 8 vCPUs (Intel Xeon).", "Together these used 3.0 vCPU-hours."]}}